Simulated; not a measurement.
{"property": "XPS core-level shifts at a defect", "host": "monoclinic ZrO₂", "formula": "ZrO2", "space_group": "P2_1/c", "defect": "N on a site of O next to Si on a site of Zr", "symbol": "N_O–Si_Zr(+3)", "charge": 3, "series": ["Core-level shifts of N in monoclinic ZrO₂", "Core-level shifts of Si in monoclinic ZrO₂", "Core-level shifts of the host's atoms around a guest on a site of O next to Si on a site of Zr in monoclinic ZrO₂"], "method": "Every value is calculated by DFT, and not measured, in the plane-wave PAW program VASP 6.6.1. The cell has 144 sites, on a lattice from r²SCAN in our DFT code, with one mean-value k-point, a cutoff of 410 eV and the PAW files N, O, Si_GW and Zr_sv. The start is the lowest state of this charge in an earlier search of many sites, shapes and spins, in r²SCAN and HSE06. Its relaxation is in the meta-GGA r²SCAN, as a closed shell. That state's bonds, charges and core levels are used to choose at most three atoms, within 5.5 Å of the defect. On that structure, r²SCAN, the screened hybrid HSE06 and the GGA PBEsol give each one's binding energy as the difference of two total energies (ΔSCF), without and with a whole core hole. Its electron leaves the cell, the valence electrons relax, and the atoms and the other core electrons are held. The hole has no spin, and there is no spin–orbit coupling. Such an energy holds a constant of the PAW file, so only its shift is given, from a reference in the same supercell. Our own code aligns each cell with the perfect one by its far atoms' core levels, and takes out the potential of a charged defect's images, as Kumagai and Oba's point charges (Phys. Rev. B 89, 195205) in the crystal's calculated static permittivity. Bader charges are from critic2, with the smooth valence density summed in the whole density's basins, so they can differ from all-electron ones. The warm-ups start from neutral atoms' density, which in a charged cell draws a harmless warning from VASP's mixer (BRMIX).", "definitions": "A positive shift is to a higher binding energy. It's that between two peaks of one sample, with one Fermi level, in the limit of few defects. A defect that moves the Fermi level also moves all the peaks together, which isn't counted. A charged defect's own potential is counted, with no screening by free carriers or by a nearby defect of the other sign. The initial-state part is from the Kohn–Sham core level in the ground state, and the screening part is the rest, which is negative where the electrons screen the hole better than at the reference. The final state is the one that an SCF with a closed shell reached, and there are no satellites, widths or intensities. Few atoms lie beside a dilute defect, so a shift doesn't show that its peak could be seen. A small v is a vacancy.", "lab_check": "This method missed its lab check, whose mark was a mean miss of 25%. On 36 shifts of a host's atom with one or two known bonds changed, r²SCAN's mean miss was 0.63 eV, or 56% of the measured shifts' mean size (59% in HSE06 and 52% in PBEsol). Of the 34 that were measured at 0.3 eV or more, it gave 33 the right sign and 1 almost no shift, but it gave the smaller shift of Si–H in silicon the wrong sign. All are lines of O, C, Si, Ge or As, so no metal's line was checked, and none was measured at a lone defect in a bulk crystal. They are of the same bond at a surface, at an interface or in a film, where its strain, screening and charge differ. Our shift was too large in 13 of the 14 where our defect was charged (mostly O–H), and too small in 15 of the 22 where it was neutral. On 6 shifts between two forms of a guest, mostly in heavily doped or implanted samples, r²SCAN's mean miss was 2.55 eV (89%), with every sign right. Most of that miss is from two shifts in SiO₂ between forms of opposite charge, which it made about 2.5 times too large.", "known_error": "In our tests in r²SCAN, a cell about twice as large moved 35 shifts at 16 charged defects by a mean 0.02 eV (1.5% of their mean size) and at most 0.08, and 12 shifts at 6 neutral ones by a mean 0.04 eV (6%) and at most 0.15, at a deep defect in silicon. A cutoff of 600 eV with harder PAW files for the light elements moved 20 shifts by a mean 0.01 eV (0.7%). Like atoms' core levels in the perfect cells differ by up to 0.04 eV, and mostly by under 0.01, so a shift of under 0.1 eV means little. Searching 61 defects again, with three times the random moves, found a lower state at 7 of their 183 stable charges (4%).", "notes": ["In our tests on a few gas molecules, the frozen core of this PAW file for Si made Si 2p shifts about 10% larger than all-electron ΔSCF's in PySCF with bonds to F or Cl, and about 20% with bonds to O."], "lines": [{"line": "N 1s", "atom": "N1", "which": "the defect's own N", "neighbours_in_r²SCAN": "2 O at 1.41 to 1.45 Å, 1 Si at 1.82 Å and 1 Zr at 2.57 Å", "Bader_charge_in_r²SCAN_e": -0.37, "against": "the line of N_O(-1) in the same crystal", "shift_eV": {"r²SCAN": 6.66, "HSE06": 6.75, "PBEsol": 6.36}, "agreement_between_methods": "The three methods agree on the sign. They span 0.39 eV, or 6% of their mean size.", "parts_in_r²SCAN_eV": {"initial_state": 5.87, "screening": 0.79}, "alignment_and_images_included_in_r²SCAN_eV": 0.55, "reference_sites_in_r²SCAN": [{"neighbours": "4 Zr at 2.11 to 2.19 Å and 4 O at 2.59 to 2.72 Å", "Bader_charge_e": -1.68}]}, {"line": "Si 2p", "atom": "Si2", "which": "the defect's own Si", "neighbours_in_r²SCAN": "4 O at 1.71 to 1.80 Å and 1 N at 1.82 Å", "Bader_charge_in_r²SCAN_e": 3.15, "against": "the line of Si_Zr(0) in the same crystal", "shift_eV": {"r²SCAN": 0.6, "HSE06": 0.6, "PBEsol": 0.58}, "agreement_between_methods": "The three methods agree on the sign. They span 0.02 eV, or 3% of their mean size.", "parts_in_r²SCAN_eV": {"initial_state": 0.81, "screening": -0.21}, "alignment_and_images_included_in_r²SCAN_eV": 0.46, "reference_sites_in_r²SCAN": [{"neighbours": "4 O at 1.64 to 1.71 Å", "Bader_charge_e": 3.15}]}, {"line": "Zr 3d", "atom": "Zr9", "which": "the Zr whose bonds the defect changes most, or one of several such, which is on or near a site of its own, 2.2 Å from the nearest part of the defect", "neighbours_in_r²SCAN": "6 O at 2.03 to 2.23 Å and 1 N at 2.57 Å", "Bader_charge_in_r²SCAN_e": 2.63, "against": "the line of Zr in the perfect crystal", "shift_eV": {"r²SCAN": 0.58, "HSE06": 0.64, "PBEsol": 0.54}, "agreement_between_methods": "The three methods agree on the sign. They span 0.10 eV, or 17% of their mean size.", "parts_in_r²SCAN_eV": {"initial_state": 0.65, "screening": -0.07}, "alignment_and_images_included_in_r²SCAN_eV": 0.38, "reference_sites_in_r²SCAN": [{"neighbours": "7 O at 2.05 to 2.27 Å", "Bader_charge_e": 2.66}]}], "structure_in_r²SCAN": {"shape": "One N lies between the sites, with 2 O at 1.41 to 1.45 Å, 1 Si at 1.82 Å and 1 Zr at 2.57 Å. One Si lies 0.75 Å from a 7-fold site of Zr, with 4 O at 1.71 to 1.80 Å and 1 N at 1.82 Å. A 3-fold site of O is empty, 1.58 Å from the N and 2.67 Å from the Si. Those two atoms are 1.82 Å apart. The empty site of O is of kind 2 of 2, which has 3 Zr at 2.05 to 2.16 Å in the perfect crystal.", "largest_force_eV_per_Å": 0.04, "nearest_and_most_shifted_atoms": {"columns": "atom, x, y and z (Å from the defect's middle), Bader charge (e), and initial-state shift (eV; N 1s, O 1s, Si 2p and Zr 3d) from its own site in the perfect crystal, or for one of the defect's own atoms from its reference", "rows": ["N1 0.326 -0.611 0.140 -0.37 +5.87", "Si2 -1.394 -0.173 -0.261 +3.15 +0.81", "O3 0.685 -1.648 -0.752 -0.87 +2.07", "O4 0.257 -1.172 1.479 -0.89 +2.45", "O5 -1.434 1.059 -1.451 -1.48 +0.88", "O6 -2.223 -1.324 0.735 -1.49 +0.89", "O7 -1.714 1.076 0.952 -1.48 +0.78", "O8 -1.749 -1.274 -1.645 -1.47 +0.91", "Zr9 1.875 0.048 2.083 +2.63 +0.65", "Zr10 2.366 2.449 -0.690 +2.64 +0.62", "O11 3.134 1.250 0.936 -1.37 +0.90", "O12 1.417 1.496 -2.318 -1.30 +0.59", "O13 0.607 1.528 2.647 -1.31 +0.65", "O14 0.517 3.298 -0.797 -1.30 +0.59", "O15 2.953 -1.448 0.827 -1.34 +0.47", "O16 -4.106 0.808 0.144 -1.30 +0.48", "O17 3.353 3.849 -1.834 -1.33 +0.76"]}, "references": {"N_O(-1)": "One N lies on a 4-fold site of O, with 4 Zr at 2.11 to 2.19 Å and 4 O at 2.59 to 2.72 Å. The site of O that holds N is of kind 1 of 2, which has 4 Zr at 2.15 to 2.27 Å in the perfect crystal.", "Si_Zr(0)": "One Si lies 0.75 Å from a 7-fold site of Zr, with 4 O at 1.64 to 1.71 Å."}, "primitive_cell_Å": ["5.1534 0.0000 -0.0098", "0.0000 5.2249 0.0000", "-0.8617 0.0000 5.2606"], "supercell_matrix": [[-1, -2, -1], [1, -2, 1], [-2, 1, 1]], "nearest_image_Å": 12.5}, "run_times": ["r²SCAN relaxation in VASP, with core levels and a triplet's single point, 3 runs (144 atoms): 720 to 1,178 s each on 16 vCPUs (AMD EPYC, Intel Xeon).", "r²SCAN relaxation of the perfect cell in VASP, with core levels and Bader charges (144 atoms): 405 s on 16 vCPUs (AMD EPYC).", "r²SCAN single point in VASP, and its Bader charges in critic2, 4 runs (144 atoms): 204 to 312 s each on 16 vCPUs (AMD EPYC).", "r²SCAN single points without a core hole and with each, in VASP, from a semilocal warm-up, 5 runs (144 atoms): 296 to 988 s each on 16 vCPUs (AMD EPYC).", "HSE06 single point without a core hole, in VASP, from a semilocal warm-up, 4 runs (144 atoms): 951 to 1,479 s each on 16 vCPUs (AMD EPYC, Intel Xeon).", "HSE06 single point with a core hole, in VASP, from a semilocal warm-up, 8 runs (144 atoms): 850 to 1,345 s each on 16 vCPUs (AMD EPYC, Intel Xeon).", "PBEsol single points without a core hole and with each, in VASP, from a semilocal warm-up, 5 runs (144 atoms): 230 to 523 s each on 16 vCPUs (AMD EPYC, Intel Xeon).", "PBEsol single point without a core hole, in VASP, from a semilocal warm-up (144 atoms): 140 s on 16 vCPUs (AMD EPYC)."]}